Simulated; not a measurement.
{"formula": "RbTiO(PO4)", "space_group": "Pna2_1", "property": "point defect", "of": {"defect": "Ta on Ti's site", "site": ["Ti", "4a", 0.1287, 0.4986, 0.5675]}, "method": {"name": "r²SCAN supercell at one k-point, searched from several starting structures in PBEsol, corrected for its size, and set against HSE06's band edges", "program": "VASP 6.6.1, with our DFT code for the band edges and the permittivity, and pydefect 0.10.1 for the correction"}, "notes": ["Charges from +1 to −1 were calculated, in a supercell of 128 atoms whose images lie 12.4 Å apart. There, at one mean-value k-point, away from Γ, VASP relaxed eleven defect structures with PBEsol, and then, with r²SCAN, the best at each charge that the defect held. A relaxation stops, often at its first step in the second functional, once it is predicted to gain under 4 meV more in the first or 8 meV in the second, and that gain is counted. One that runs out of steps may have up to 50 meV left. The size correction (after Kumagai and Oba) uses a static permittivity of 13 to 28 by axis. Of two sites it is on the one that is lowest at a charge of +1, by 0.11 eV in PBEsol. Its other charges were started only there, and on another site its levels may differ.", "Only the nearest neighbours are listed, so longer bonds may be left out. In such a compound of Ti, HSE06's gap may be too wide as well as too narrow, and the levels' depths err with it. The edges' error also passes into the formation energies of charged states, and of those with a shallow or localised carrier.", "The remaining notes are on the crystal's structure and ground state.", "In a wide-gap oxide of Ti, V, Nb, Ta, Mo or W, the gap in r²SCAN is typically 0 to 15% below the measured edge of absorption, by our tests."], "caution": "Some of these results are doubtful; see the notes after them.", "values": {"host_band_gap_eV": 4.79, "stable_charges": [1, 0], "further_charges_may_be_stable": true, "transition_levels": [{"charges": "+1/0", "above_valence_band_eV": 3.63, "below_conduction_band_eV": 1.16, "kind": "electron localised at the defect"}], "formation_energy_with_fermi_level_at_valence_band_top_eV": {"+1": -4.07, "0": -0.44}, "formation_energy_with_fermi_level_in_mid_gap_eV": -1.68, "growth_for_these_energies": {"favours_the_defect": "most", "chemical_potentials_from_elements_at_0_K_eV": {"Ta": -2.42, "Ti": -3.51}, "in_equilibrium_with": ["solid RbP₇ (structure by analogy)", "solid Rb₅P₃O₁₀ (structure by analogy)", "solid RbTa₂O₄(PO₄) (structure by analogy)", "solid Rb₂Ti₂(PO₄)₃ from the Materials Project"]}, "unpaired_electrons": {"+1": 0, "0": 1}, "capture_of_a_carrier": {"charge_before": 0, "captures": "hole", "zero_phonon_line_eV": 3.63, "relaxation_energy_eV": 0.94, "mean_phonon_energy_meV": 99, "huang_rhys_factor": 9.5, "classical_barrier_to_nonradiative_capture_eV": 1.91, "emission_peak_if_radiative_eV": 2.69, "emission_width_at_300_K_eV": 0.74}}, "structure": {"cell": {"a": 12.981, "b": 6.525, "c": 10.551}, "sites": [["Rb", "4a", 0.1064, 0.1912, 0], ["Rb", "4a", 0.1165, 0.7828, 0.2487], ["Ti", "4a", 0.1287, 0.4986, 0.5675], ["Ti", "4a", 0.2466, 0.7622, 0.817], ["P", "4a", 0.0004, 0.3351, 0.3123], ["P", "4a", 0.1799, 0.0029, 0.5602], ["O", "4a", 0.0138, 0.4804, 0.4244], ["O", "4a", 0.0139, 0.5388, 0.6894], ["O", "4a", 0.095, 0.8035, 0.8337], ["O", "4a", 0.0978, 0.203, 0.292], ["O", "4a", 0.1133, 0.1922, 0.5887], ["O", "4a", 0.1141, 0.8136, 0.5301], ["O", "4a", 0.2208, 0.4589, 0.4306], ["O", "4a", 0.2227, 0.5511, 0.6837], ["O", "4a", 0.249, 0.4596, 0.1742], ["O", "4a", 0.2488, 0.5438, 0.9449]], "relaxed_in": "r²SCAN", "starting_structure": "a measured one from the Crystallography Open Database"}, "ground_state": {"method": "r²SCAN", "program": "our DFT code", "energy_above_hull_meV_per_atom": 0, "magnetic_order": "none"}, "notes_on_the_results": {"notes": ["Its formation energy is below zero at every Fermi level, so either the crystal takes up this defect in bulk, or a competing phase that would limit it isn't listed.", "Aligned by the mean electrostatic potential, HSE06's valence-band top lies 0.77 eV below r²SCAN's, and its conduction-band bottom 0.50 eV above r²SCAN's, whose gap is 3.52 eV with the supercell's settings. Unless it is said below, a deep level stays put while those edges move, so its depth changes by that edge's shift.", "At the level (+1/0) the electron is localised on a single Ti (one with 6 O neighbours). Its energy is taken from the orbital that it fills, in the distorted cell with that orbital empty, since r²SCAN would spread it out, and moves with the conduction-band bottom from r²SCAN to HSE06. It isn't known whether the defect can turn negative, since no starting structure put a second electron into the first one's distortion.", "At a charge of +1, it has 6 O at 1.83 to 2.10 Å, where Ti had 6 O at 1.76 to 2.13 Å. At a charge of 0 the defect has the localised electron. 88% of its orbital is on one Ti. The Ti's 6 bonds to O, of 1.88 to 2.07 Å, lengthen by between 0.04 and 0.10 Å.", "At a charge of 0 the defect can capture a hole from the valence-band top, which frees 3.63 eV. The atoms then move, by 1.6 amu^½ Å in mass-weighted distance, and give 0.94 eV to phonons, so the emission peaks at 2.69 eV. Of that relaxation, 0.36 eV is the correction for the cell's size, mostly for the ions' polarisation beyond it. The motion and its forces are only those within the cell. By the forces that set off that motion, the phonons' mean energy is 99 meV, and so the Huang–Rhys factor is 9.5. That makes the band 0.72 eV wide at half its height in the cold, and 0.74 eV at 300 K. The two states' parabolas cross 1.9 eV up, which is the classical barrier to capture without light. Any error in HSE06's gap passes into these energies. Stiff modes rule the phonons' mean energy, so the Huang–Rhys factor is a lower bound. The hole is taken from its band's edge, though by this method it first traps itself in this crystal, by 0.91 eV, which would lower the zero-phonon line by as much. In our tests in GaN, this method's emission peaks were 0.15 to 0.9 eV too low.", "Where Ta has a partly filled d or f shell, its levels are less sure, since r²SCAN misplaces such a shell. At a charge of −1 the extra electrons spread widely from each of the search's usual starting structures that settled in PBEsol, whose conduction band lies too low. A DX centre isn't ruled out.", "By this method an electron also traps itself in the perfect crystal, by 0.80 eV, so no more than the rest of its depth binds it to the defect.", "O₂ is taken as no richer than at 1000 K and 1 bar, and all else is at 0 K. With the Fermi level less than 4.07 eV above the valence-band top its energy is below zero, so it would form until it had pushed the Fermi level back."], "on_the_method": {"known_error": "Twenty donors' levels were 0.15 eV from measured ones on average, but the seven deeper than 0.1 eV were 0.4 off and the worst 1.4; formation energies were 0.5 eV off for Schottky and Frenkel pairs, nearly all in halides, and a like calculation of neutral oxygen vacancies was 0.8 eV off."}}, "run_times": {"this_property": ["Our DFT code, r²SCAN single point (64 atoms, 12 k-points): 22 s on 4 vCPUs (AMD EPYC).", "Our DFT code, HSE06 single point (64 atoms, 8 k-points): 4.4 min on 32 vCPUs (Intel Xeon).", "Our DFT code, r²SCAN single point with band energies (64 atoms, 45 k-points, bands at 4 k-points): 23 s on 16 vCPUs (AMD EPYC).", "Our DFT code, r²SCAN DFPT Γ-point phonons, permittivity and Born charges with their ground state (64 atoms, 12 k-points, further k-points of its own for the field's response): 13 min on 16 vCPUs (Intel Xeon).", "pydefect, finite-size charge corrections, 16 runs: 2 to 5 s each on 4 vCPUs, summing to 44 s.", "Its runs, timed or not, include those on the perfect crystal, and any on an element, but not those behind its hull of competing phases."]}}